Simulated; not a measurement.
{"step": "C2H5* + O* → C2H4* + OH*", "face": "Ir(111)", "about": "Part of a network of reactions for the thermal atomic layer deposition of Ir on itself. The slab was cut from the crystal at rev-vdW-DF2's lattice (a = 3.859 Å), and is 11.1 Å thick, with its lowest 67% of atoms held. In rev-vdW-DF2's tests of this slab with Cl, CO and an adatom, a finer k-mesh than the energies' moved an energy of adsorption by up to 0.02 eV (1.0%), a wider cell (where the site was the same) by 0.05 eV (2.3%), and more held layers by 0.06 eV (2.9%), where the percentages are of those energies' mean size.", "method": "Plane-wave PAW DFT in our DFT code. rev-vdW-DF2 made the structures and vibrations, from starts that learned potentials proposed, and r²SCAN+rVV10, optB88-vdW and RPBE are single points on those structures. optB88-vdW is close kin to rev-vdW-DF2, so their agreement shows little, and RPBE has no dispersion, so it binds large fragments too weakly. A star marks what is adsorbed. Each fragment is alone in its cell on a clean face, where a film that grows is crowded and rough. Energies are electronic, with no zero-point energy unless they say so. The slab is Ir96, with its lowest 64 atoms held, in a cell of 1.03 nm² by 27.5 Å, with a dipole correction. Its k-mesh is 2×2 shifted for structures and 3×3 shifted for energies, which are extrapolated from a Gaussian smearing of 0.2 eV. Each energy had a search for lower electronic states. rev-vdW-DF2's also tested for a magnet, and the other methods have spin only where it found one. Wavenumbers are with the slab held still, so by the reduced mass the stretch of a bond to one of its atoms is too low, by up to about half where that atom is much the lighter. Reactants and products are each at their lowest found, and apart, from runs that aren't among those timed here. Atoms count as bonded within 1.22 times the sum of their covalent radii plus 0.1 Å, and hollows of different stacking aren't told apart.", "search": "The learned potential PET-MAD began 18 scans and 40 guesses with the bonds half made, and refined the lowest, which it also tried at 24 other places. DFT tried 2 of the lowest paths, and a lower one may exist. Moves between sites and conformers are taken to be faster than the step. One calculator jumped between all these structures, which is the likely cause of any warning on its trajectory's energy.", "known_errors": ["Against 15 barriers of small molecules on Ru, Rh, Ir and NiAl, derived from measurements (three are those of functionals that match molecular beams, one of them RPBE), the mean absolute error was 0.41 eV (46% of the mean size) in rev-vdW-DF2, 0.50 (55%) in r²SCAN+rVV10, 0.35 (39%) in optB88-vdW and 0.16 (18%) in RPBE. On average rev-vdW-DF2 put the 7 from the gas 0.56 eV (77%) too low, the 5 splittings on the surface 0.29 eV (31%) too low and the 3 recombinations 0.28 eV (22%) too high. In rev-vdW-DF2, 29 differences between them of over 0.2 eV (0.87 on average) were 58% off, and 86% had the right sign. So rev-vdW-DF2 missed our pass mark (0.2 eV and 25%, with differences under 50% off and 85% right in sign). RPBE met it. Trends between faces are barely tested. No measured case had a halogen, a precursor or a large ligand, or was on Mo or a silicide.", "A random 162 steps were searched again on PET-MAD alone, about three times as hard and from another seed. In rev-vdW-DF2 its top was over 0.1 eV lower (about 14% of a typical barrier) in 24, and that much higher in 11. Only 10 of the lower ones were converged saddles that lead to the products, and those were at most 0.5 eV lower.", "As a test of the program alone, VASP made r²SCAN+rVV10 single points on the same structures for 1099 steps of smaller fragments without spin. Its barriers differed from our DFT code's by a mean 0.004 eV (0.6% of their mean size), and by at most 0.03."], "outcome": "The top is a saddle that was converged on DFT's forces, with a negative curvature along its mode. DFT relaxations from its two sides gave the structures before and after it. Those could stop at 0.05 eV/Å, so either may be a shelf and no true minimum.", "top_above_the_reactants_eV": {"rev-vdW-DF2": 1.17, "r²SCAN+rVV10": 1.21, "optB88-vdW": 1.29, "RPBE": 1.38, "range": "0.21 eV, 17% of their mean size (0.12 eV without RPBE)"}, "reaction_energy_eV": {"rev-vdW-DF2": -0.06, "r²SCAN+rVV10": -0.09, "optB88-vdW": 0.0, "RPBE": 0.07, "range": "0.16 eV, of values near zero (0.09 eV without RPBE)", "signs": "differ, but only by RPBE's"}, "rates": {"about": "By transition-state theory, at kT/h over the highest in free energy of the top and the two sides, with no tunnelling, diffusion or count of equivalent paths. Where two fragments meet, a constant is per site, and is to be multiplied by both coverages. The adsorbate's atoms vibrate harmonically on a rigid slab, with imaginary modes and those under 50 cm⁻¹ raised to that, which understates the entropy of what is loosely bound.", "°C": [200, 300, 400], "forward": {"rev-vdW-DF2_zero_point_change_to_the_top_eV": -0.15, "rev-vdW-DF2_prefactor_over_the_top_at_300_°C_per_s": "1.0e+12", "log10_rate_constant_per_s": {"rev-vdW-DF2": [1.1, 3.1, 4.4], "r²SCAN+rVV10": [0.8, 2.8, 4.2], "optB88-vdW": [-0.1, 2.0, 3.5], "RPBE": [-1.1, 1.2, 2.9], "range": [2.2, 1.9, 1.5], "range_without_RPBE": [1.2, 1.1, 0.9]}}, "backward": {"rev-vdW-DF2_zero_point_change_to_the_top_eV": -0.15, "rev-vdW-DF2_prefactor_over_the_top_at_300_°C_per_s": "2.9e+12", "log10_rate_constant_per_s": {"rev-vdW-DF2": [1.0, 3.0, 4.5], "r²SCAN+rVV10": [0.3, 2.4, 3.9], "optB88-vdW": [0.4, 2.5, 4.0], "RPBE": [0.1, 2.3, 3.8], "range": [0.9, 0.7, 0.7], "range_without_RPBE": [0.7, 0.6, 0.6]}}}, "in_rev-vdW-DF2": {"apart": {"C2H5*": "C to 1 Ir", "O*": "O to 3 Ir", "C2H4*": "C to 1 Ir (×2)", "OH*": "O to 2 Ir"}, "along_the_path": {"before": {"eV_against_the_top_on_the_structures_mesh": -1.14, "parting_C4–H7_Å": 1.11, "forming_H7–O8_Å": 3.37, "bonded": "C to 1 Ir; O to 3 Ir"}, "top": {"eV_against_the_top_on_the_structures_mesh": 0.0, "parting_C4–H7_Å": 1.38, "forming_H7–O8_Å": 1.39, "bonded": "C to 1 Ir (×2); O to 2 Ir"}, "after": {"eV_against_the_top_on_the_structures_mesh": -0.97, "parting_C4–H7_Å": 2.3, "forming_H7–O8_Å": 0.98, "bonded": "C to 1 Ir (×2); O to 2 Ir"}}, "at_the_top": {"bonds_to_the_slab_Å": {"C1–Ir(s)": [2.14], "C4–Ir(s)": [2.33], "O8–Ir(s)": [2.04, 2.04]}, "own_bonds_Å": {"C1–H2": 1.1, "C1–H3": 1.1, "C1–C4": 1.51, "C4–H5": 1.11, "C4–H6": 1.1, "C4–H7": 1.38}, "bader_charge_e": -0.66, "bader_charges_e": {"C1": -0.1, "H2": 0.03, "H3": 0.03, "C4": -0.24, "H5": 0.07, "H6": 0.05, "H7": 0.32, "O8": -0.83}, "work_function_eV": {"clean": 5.75, "with_it": 5.24}, "d_band_centre_of_the_bonded_atoms_when_clean_eV": -2.13, "largest_move_of_a_slab_atom_Å": 0.12, "wavenumbers_cm-1": "1428i 145 174 201 306 321 429 486 499 573 662 879 948 992 1056 1155 1168 1243 1391 1452 2883 2955 2993 3021", "structure_Å": "C1 0.00 0.00 2.19; H2 0.62 0.80 2.62; H3 -1.01 0.03 2.63; C4 0.65 -1.35 2.30; H5 1.33 -1.45 3.17; H6 -0.05 -2.19 2.38; H7 1.91 -1.29 1.73; O8 3.15 -0.67 1.57; Ir(s) -0.31 0.46 0.12; Ir(s) 1.00 -1.93 0.07; Ir(s) 3.80 -1.90 0.08; Ir(s) 2.47 0.49 0.04"}}, "run_times": ["a search for a fragment's poses with the learned potential PET-MAD (103 atoms): 162 s on 16 vCPUs (AMD EPYC).", "a search for a step's saddles with the learned potential PET-MAD (104 atoms): 1,738 s on 16 vCPUs (AMD EPYC).", "rev-vdW-DF2 search for a saddle and its ends in our DFT code, with the learned potential PET-MAD choosing the steps (104 atoms): 800 s on 16 vCPUs (AMD EPYC).", "rev-vdW-DF2 relaxation of a slab in our DFT code (96 atoms): 58 s on 16 vCPUs (AMD EPYC).", "rev-vdW-DF2 single point on a slab in our DFT code, with a search for lower electronic states, 3 runs (96 to 104 atoms): 30 to 560 s each on 16 vCPUs (AMD EPYC).", "r²SCAN+rVV10 single point on a slab in our DFT code, with a search for lower electronic states, 2 runs (96 to 104 atoms): 206 to 207 s each on 16 vCPUs (AMD EPYC).", "optB88-vdW single point on a slab in our DFT code, with a search for lower electronic states, 2 runs (96 to 104 atoms): 52 to 71 s each on 16 vCPUs (AMD EPYC).", "RPBE single point on a slab in our DFT code, with a search for lower electronic states, 2 runs (96 to 104 atoms): 39 to 56 s each on 16 vCPUs (AMD EPYC).", "rev-vdW-DF2 force constants of an adsorbate by finite differences in our DFT code, 2 runs (104 atoms): 455 to 474 s each on 16 vCPUs (AMD EPYC)."]}